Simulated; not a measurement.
{"formula": "V3Rh5", "space_group": "Cmmm", "property": "altermagnetism and spin splitting", "method": {"name": "r²SCAN", "program": "dft", "known_error": "Its classing of a given order agreed with a second analysis for all 137 antiferromagnets in our tests, so it is as sure as the calculated order and structure."}, "notes": ["The remaining notes are on the crystal's structure and ground state.", "r²SCAN can give a metal moments that are too large, or that the real one lacks, and can choose the wrong order."], "values": {"is_altermagnet": false, "largest_spin_moment_within_a_sphere_μB": 0.84}, "structure": {"cell": {"a": 7.362, "b": 7.732, "c": 3.799}, "sites": [["V", "2a", 0, 0, 0], ["V", "4j", 0, 0.2679, 0.5], ["Rh", "2b", 0.5, 0, 0], ["Rh", "4e", 0.25, 0.25, 0], ["Rh", "4h", 0.235, 0, 0.5]], "relaxed_in": "r²SCAN", "starting_structure": "a calculated one from the Alexandria database"}, "ground_state": {"method": "r²SCAN", "program": "dft", "energy_above_hull_meV_per_atom": 22, "magnetic_order": "antiferromagnetic"}, "notes_on_the_results": {"notes": ["In the calculated order, spins are parallel out to 3.59 Å, and opposed in all of the V2–V2 pairs at 3.69 Å and in none of the V1–V1 pairs at 3.80 Å. An element's sites are numbered as they come in the structure. The real crystal's pattern can be another.", "It isn't an altermagnet, since a translation takes one spin's atoms to the other's, which makes the two spins' bands the same at every k-point. None of the orders that were searched is one."]}}